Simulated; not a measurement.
{"formula": "ZrTi4Se8", "space_group": "R-3m", "property": "magnetic ground state among collinear orders", "method": {"name": "r²SCAN", "program": "dft", "known_error": "On metals with no moment on V to Ni or in an f shell in our tests, it told rightly whether a magnet has a net moment or is an antiferromagnet in 4 of 7, gave moments to 7 of 18 that have no magnetic order, and made weak magnets' moments several times too large. Its competing phases and elements may have used any of our builds. Put on one zero, their energies agreed within 0.13 meV per atom in nine of ten, but about one magnetic run in fifty ended in another state."}, "notes": ["The moments are spins alone, and a site's is that within a sphere whose radius is about 0.4 of its atom's shortest bond.", "A label such as Ti1 counts that element's sites, in the structure's order.", "The polarisation is averaged over about 0.1 eV.", "Without a U, r²SCAN can turn an insulating sulfide or selenide with moments into a metal, as r²SCAN did GaV₄S₈ in our tests, though most such metals had no gap in HSE06 either."], "caution": "Some of these results are doubtful; see the notes after them.", "values": {"magnetic_order": "ferrimagnetic", "kind_of_order_is_decided_in_this_method": false, "net_moment_μB_per_formula_unit": 1.12, "magnetisation_T": 0.046, "site_moments_μB": {"Zr": 0.04, "Ti1": -0.46, "Ti2": 0.45, "Se1": -0.03}, "spin_polarisation_at_fermi_level_percent": 23, "list_of_orders": [{"order": "the ground state's order (spins opposed in all of the Ti1–Ti2 pairs at 3.64 Å, all at 6.31 Å and all at 6.54 Å)", "energy_meV_per_magnetic_atom": 0}, {"order": "spins opposed in all of the Ti1–Ti2 pairs at 3.64 Å, all at 6.31 Å and none at 6.54 Å", "energy_meV_per_magnetic_atom": 1.6}, {"order": "spins opposed in 2/3 of the Ti1–Ti2 pairs at 3.64 Å, 2/3 at 6.31 Å and 2/3 at 6.54 Å", "energy_meV_per_magnetic_atom": 5.5}, {"order": "spins opposed in 2/3 of the Ti1–Ti2 pairs at 3.64 Å, 2/3 at 6.31 Å and 1/3 at 6.54 Å", "energy_meV_per_magnetic_atom": 5.8}]}, "structure": {"cell": {"a": 7.283, "c": 18.577}, "sites": [["Zr", "3a", 0, 0, 0], ["Ti", "3b", 0, 0, 0.5], ["Ti", "9d", 0.5, 0, 0.5], ["Se", "6c", 0, 0, 0.2452], ["Se", "18h", 0.1626, 0.8374, 0.5826]], "relaxed_in": "r²SCAN", "starting_structure": "a calculated one from the Alexandria database"}, "ground_state": {"method": "r²SCAN", "program": "dft", "energy_above_hull_meV_per_atom": 33}, "notes_on_the_results": {"notes": ["By their coarse meshes of k-points, the list's energies can be several meV off.", "The magnetic order is undecided, since the lowest states are too close to rank with confidence. One of them has opposed spins and no net moment, and the values are for another. Spins are opposed in all of the Ti1–Ti2 pairs at 3.64 Å and in none of the Ti2–Ti2 pairs at 3.64 Å. DFT often gives a metal weak moments that the real one lacks, so this one's may not be real.", "This is the lowest state found from ten collinear starts. The list's distances and energies, per Ti, are from rougher runs with fewer k-points, on the structure relaxed from parallel spins. Some spins of a parallel start turned over by themselves, so there is no relaxed parallel state to compare with. The list leaves out further states, from +7.1 up."]}}